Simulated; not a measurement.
{"formula": "NaAgMnBr6", "space_group": "P312", "property": "refractive index and optical absorption", "method": {"name": "r²SCAN+U+rVV10 by independent particles, moved to HSE06's gap, without excitons, local fields, phonons or spin–orbit coupling", "program": "dft", "known_error": "We have no test on magnets, and in our tests on 54 other crystals with direct gaps over 1.2 eV, it missed the refractive index measured below the gap by 3% on average."}, "notes": ["HSE06 can hold up moments and open a false gap in a compound that is really a metal, as many with one d electron or a mixed valence are.", "The onsets share the error of HSE06's gap. In our tests on 44 magnetic insulators of 3d metals, HSE06 missed the measured gap, mostly an edge of absorption, by 0.7 eV on average, and was usually too wide.", "The remaining notes are on the crystal's structure and ground state.", "r²SCAN+U+rVV10 can choose the wrong magnetic order, or give one to a crystal that really has none."], "caution": "Some of these results are doubtful; see the notes after them.", "values": {"refractive_index_at_long_wavelengths": 3.2, "electronic_permittivity": 10.2, "refractive_index_at_589_nm": 2.11, "refractive_index_at_589_nm_by_polarisation": {"across c": 2.17, "along c": 2.01}, "birefringence_at_long_wavelengths": 0.564, "birefringence_at_589_nm": 0.151, "abbe_number": null, "onset_of_direct_absorption_at_1_per_μm_eV": 0.73, "onset_above_band_gap_eV": 0.1, "onset_of_direct_absorption_at_10_per_μm_eV": 0.76, "direct_absorption_at_589_nm_per_μm": 34, "efficiency_of_an_ideal_solar_cell_0.5_μm_thick_by_direct_absorption_percent": 19.1}, "structure": {"cell": {"a": 6.75, "c": 6.4}, "sites": [["Na", "1a", 0, 0, 0], ["Ag", "1d", "1/3", "2/3", 0.5], ["Mn", "1f", "2/3", "1/3", 0.5], ["Br", "6l", 0.3614, 0.0042, 0.7386]], "relaxed_in": "r²SCAN+U+rVV10 (U = 1.7 eV on Mn)", "starting_structure": "a calculated one from the Alexandria database"}, "ground_state": {"method": "r²SCAN+U+rVV10", "program": "dft", "energy_above_hull_meV_per_atom": 80, "magnetic_order": "antiferromagnetic"}, "notes_on_the_results": {"notes": ["Every transition is moved up by 0.49 eV, which makes the least direct gap 0.73 eV, as in HSE06. The band gap in HSE06 is 0.62 eV, and without phonons nothing is absorbed between the two.", "The transition across r²SCAN+U+rVV10's least direct gap is forbidden or nearly so: its Kane energy 2|p|²/m is under 0.01 eV. No transition at that point up to 3.0 eV higher has a mean Kane energy of 1 eV. But absorption is strong just above that gap, so the transition across the least direct gap doesn't describe the edge.", "Up to 8 eV, the mean ε₂, smoothed by 0.1 eV, has peaks of 11 at 0.9 eV, 6.6 at 2.0 eV and 0.37 at 4.3 eV.", "Light of 589 nm lies above the direct gap, so the index there is the real part of a complex one, which we haven't tested and which can change fast with the wavelength. The mean index doesn't rise from 656 nm to 486, where it is 2.60 and 1.42, so it has no Abbe number.", "Sunlight (AM1.5G) offers 61.5 mA/cm² above the band gap of 0.62 eV, of which a film 500 nm thick on a mirror, with no reflection at its front, absorbs 59.1 by direct transitions. With only the radiative loss of a perfect absorber with that gap, a film's efficiency would be 19.1%. That is as uncertain as the absorption near the edge.", "The shift exceeds the gap that it corrects, so the strength of the absorption near the edge is uncertain. Where that absorption is strong, the index is uncertain too, even at long wavelengths. In a magnet one shift for all transitions is crude, and those within an ion's own shell, which colour many such crystals, are missing.", "The remaining notes are on the crystal's structure and ground state.", "The crystal has moments on Ag, which has no U, and in our tests on such compounds so narrow a gap in r²SCAN+U+rVV10 was typically a seventh of HSE06's."]}, "run_times": {"this_property": ["HSE06 single point with band energies, 2 runs (18 atoms, 18 k-points, spin-polarised): 3.1 min (bands at 5 k-points) and 5.8 min (bands at 20 k-points) on 16 vCPUs (Intel Xeon).", "HSE06 single point with band energies (18 atoms, 18 k-points, bands at 5 k-points, spin-polarised): 1.8 min on 32 vCPUs (Intel Xeon).", "PBEsol+U single point, 2 runs (18 atoms, 12 k-points, spin-polarised): 17 s each on 4 vCPUs (Intel Xeon).", "PBEsol+U search for the lowest filling of the orbitals (18 atoms, 12 k-points, spin-polarised, light settings): 2.0 min on 4 vCPUs (Intel Xeon).", "r²SCAN+U+rVV10 single point with independent-particle optics (18 atoms, 256 k-points, 185 bands, k·p interpolation between the k-points, spin-polarised): 4.1 min on 16 vCPUs (Intel Xeon).", "r²SCAN+U+rVV10 single point with independent-particle optics (18 atoms, 256 k-points, 1 k-point for the optics, 34 empty bands, spin-polarised): 86 s on 16 vCPUs (Intel Xeon).", "Together these used 4.9 vCPU-hours."]}}